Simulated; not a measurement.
{"formula": "NaAgBiCl5", "space_group": "C2/c", "property": "Bader charges", "method": {"name": "r²SCAN+rVV10, with Bader's analysis of the density", "program": "our DFT code", "known_error": "In our tests on over 100 crystals, our DFT code's and VASP's mean charges of an element differed by 0.01 e in the median, and by about 0.3 e at most, in perchlorates, where our DFT code's match a calculation with all the electrons."}, "notes": ["Sites are numbered by element in the order of the structure's list, and are given only where an element's atoms differ by 0.05 e or more.", "A Bader charge is not an oxidation state: in a salt it's usually smaller, and in an alloy it also counts how the atoms share the space.", "Our own script averages the atoms' charges, and gives any maximum of the density on a bond between two like atoms of a non-metal or metalloid to those atoms.", "The values leave out spin–orbit coupling.", "The remaining notes are on the crystal's structure and ground state.", "r²SCAN+rVV10 puts Cu's and Ag's filled d levels too high, so such a compound's gap is typically 1 to 2 eV too narrow, and can close.", "With spin–orbit coupling a gap in r²SCAN+rVV10 is usually too narrow, so it needn't be nearer the real one than the gap without."], "values": {"mean_charges_e": {"Na": 0.89, "Ag": 0.61, "Bi": 1.75, "Cl": -0.65}, "charges_of_unlike_sites_e": {"Cl1": -0.62, "Cl2": -0.67, "Cl3": -0.65}, "mean_basin_volumes_Å3": {"Na": 10.1, "Ag": 23.1, "Bi": 20.4, "Cl": 32.9}}, "structure": {"cell": {"a": 7.423, "b": 12.862, "c": 9.554, "beta": 105.52}, "sites": [["Na", "4e", 0, 0.4445, 0.25], ["Ag", "4e", 0, 0.7129, 0.25], ["Bi", "4a", 0, 0, 0], ["Cl", "4e", 0, 0.1015, 0.25], ["Cl", "8f", 0.1595, 0.4069, 0.9674], ["Cl", "8f", 0.193, 0.1656, 0.6356]], "relaxed_in": "r²SCAN+rVV10", "starting_structure": "a calculated one from the Alexandria database"}, "ground_state": {"method": "r²SCAN+rVV10", "program": "our DFT code", "energy_above_hull_meV_per_atom": 54, "magnetic_order": "none"}, "run_times": {"this_property": ["Our DFT code, r²SCAN+rVV10 single point with Bader charges (16 atoms, 100 k-points): 23 s on 16 vCPUs (Intel Xeon)."]}}